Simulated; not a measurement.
{"formula": "Eu2AsI", "space_group": "R-3m", "property": "Bader charges", "method": {"name": "r²SCAN+rVV10, with Bader's analysis of the density", "program": "our DFT code", "known_error": "In our tests on over 100 crystals, our DFT code's and VASP's mean charges of an element differed by 0.01 e in the median, and by about 0.3 e at most, in perchlorates, where our DFT code's match a calculation with all the electrons."}, "notes": ["A Bader charge is not an oxidation state: in a salt it's usually smaller, and in an alloy it also counts how the atoms share the space.", "Our own script averages the atoms' charges, and gives any maximum of the density on a bond between two like atoms of a non-metal or metalloid to those atoms.", "Electrons between the atoms, as in an electride, count as an atom's unless the density has a maximum there.", "The values leave out spin–orbit coupling.", "The remaining notes are on the crystal's structure and ground state.", "r²SCAN can make the volume of a compound of divalent Eu 5% too small."], "caution": "The crystal's structure or ground state is in some doubt; see the notes after the results.", "structure": {"cell": {"a": 4.448, "c": 22.652}, "sites": [["Eu", "6c", 0, 0, 0.2647], ["As", "3a", 0, 0, 0], ["I", "3b", 0, 0, 0.5]], "relaxed_in": "r²SCAN+rVV10", "starting_structure": "a calculated one, made by putting other elements into a structure from the Materials Project or the Crystallography Open Database and relaxing it with the learned potential PET-OMat"}, "values": {"mean_charges_e": {"Eu": 1.36, "As": -1.87, "I": -0.85}, "mean_basin_volumes_Å3": {"Eu": 22.1, "As": 39.3, "I": 45.9}}, "ground_state": {"method": "r²SCAN+rVV10", "program": "our DFT code", "energy_above_hull_meV_per_atom": 0, "magnetic_order": "ferromagnetic"}, "notes_on_the_results": {"notes": ["The remaining notes are on the crystal's structure and ground state.", "r²SCAN puts europium's filled 4f states too high, which often closes a gap, and then makes its magnetic order unreliable. In that functional the crystal's electrons nearly fill whole bands, so the real one may well be a semiconductor.", "Spin–orbit coupling takes the ground state's density of states at the Fermi level from 0.33 to 1.04 per eV per atom. So large a change may come from a sharp peak, and is then unreliable.", "r²SCAN+rVV10 can choose the wrong magnetic order in a metal."]}, "run_times": {"this_property": ["Our DFT code, r²SCAN+rVV10 single point with Bader charges (4 atoms, 2,048 k-points, spin-polarised): 63 s on 16 vCPUs (Intel Xeon)."]}}